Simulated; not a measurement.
{"formula": "TaV3Ru4", "space_group": "R-3m", "property": "optical response and colour of a metal", "method": {"name": "r²SCAN", "program": "dft", "known_error": "In our tests on 21 metals, its reflectance near 633 nm missed the measured one by 4 percentage points in the median, but by 19 to 28 in copper, TiN and AuAl₂, and in an earlier test by 38 in VN."}, "notes": ["The spectrum is that of independent particles, without local fields or spin–orbit coupling. The free electrons' damping isn't calculated, but taken as 0.1 eV. The transitions between bands are smeared by 0.1 eV, and their lifetimes, which would smooth peaks and dips, are left out.", "A reflectance is a flat surface's at normal incidence, and the colour is that of its mirror reflection in daylight. They and ε are means over polarisations. The film is free-standing and has that mean ε, and the sunlight is AM1.5G. The sphere is far smaller than the wavelength, and a value for a range is a mean over photon energy. The dip is the lowest clear local minimum from 390 to 750 nm, and its place is only rough.", "These are the figures of the magnetic order that is given, and can change much with that order. The plasma energy and colour can be far off if the moments are false.", "The lowest plasmon is taken as the first energy at which ε₁ rises through zero with an ε₂ under 2, or under 5 if that zero is sharp. The strongest peak of energy loss can lie far higher. Over 8 eV ε₁ often grazes zero, so the plasmon can be many eV wide, and another zero could have counted. Its energy hasn't been tested against measurement.", "The remaining notes are on the crystal's structure and ground state.", "r²SCAN can give a metal moments that are too large, or that the real one lacks, and can choose the wrong order."], "values": {"unscreened_plasma_energy_of_free_electrons_eV": 4.0, "least_unscreened_plasma_energy_over_polarisations_eV": 3.36, "polarisation_of_plasmon_and_onset": "across c", "lowest_plasmon_eV": 10.73, "interband_onset_eV": null, "reflectance_percent": {"450 nm": 61, "550 nm": 58, "633 nm": 58, "650 nm": 58}, "permittivity_at_633_nm": {"ε1": 9.8, "ε2": 33}, "dip_in_reflectance": {"wavelength_nm": 700, "reflectance_percent": 57}, "interband_ε2": {"0.5 eV": 84, "0.75 eV": 71, "1 eV": 48, "1.25 eV": 35, "1.5 eV": 32, "2 eV": 33, "3 eV": 30, "5 eV": 14}, "colour_CIELAB": {"L*": 81, "a*": 0, "b*": -2, "C*": 2}, "sunlight_absorbed_by_an_opaque_piece_percent": 38, "daylight_through_a_10_nm_film_percent": 12, "width_of_hyperbolic_range_eV": 0.0, "absorption_of_a_small_sphere_in_water_um2_per_um3": {"400 to 700 nm": 7.6, "700 to 1350 nm": 3.7}, "mean_interband_ε2_from_800_to_2500_nm": 52}, "structure": {"cell": {"a": 4.296, "c": 21.219}, "sites": [["Ta", "3a", 0, 0, 0], ["V", "3b", 0, 0, 0.5], ["V", "6c", 0, 0, 0.242], ["Ru", "6c", 0, 0, 0.1224], ["Ru", "6c", 0, 0, 0.3746]], "relaxed_in": "r²SCAN", "starting_structure": "a calculated one from the Alexandria database"}, "ground_state": {"method": "r²SCAN", "program": "dft", "energy_above_hull_meV_per_atom": 57, "magnetic_order": "ferromagnetic"}, "notes_on_the_results": {"notes": ["The free electrons' plasma energy is 4.00 eV (4.3 across c and 3.4 along c). The plasmon is given for light polarised across c, where the crystal conducts best. That polarisation's ε₁ first rises through zero at 1.24 eV, but with an ε₂ of 32 that is too damped to count as a plasmon. The lowest zero that is sharp, or has little loss, is the plasmon at 10.73 eV.", "For light polarised across c, the ε₂ of the transitions between bands is already over 1 at 0.3 eV, the lowest energy that is looked at, so no onset is given. A clear window, in which it stays under 1 just above the plasmon, is looked for only where the plasmon lies under 5 eV.", "The absorption of a small sphere of it in water has no strong, clear peak between 0.5 and 5 eV, but rises to 32 μm² per μm³ by 5 eV. The sphere's plasmon needs ε₁ near −3.5 and a small ε₂.", "From 0.44 eV to 1.24 eV, ε₁ is negative for one polarisation and positive for another. But to count as hyperbolic it has to be larger in size than ε₂ in both, and no such range is 0.05 eV wide. Within that stretch it comes nearest at 0.59 eV, where ε is −20 + 90i across c and 18 + 77i along c."]}, "run_times": {"this_property": ["r²SCAN single point with independent-particle optics (8 atoms, 864 k-points, 137 bands, k·p interpolation between the k-points, spin-polarised): 69 s on 16 vCPUs (AMD EPYC)."]}}